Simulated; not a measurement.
{"formula": "Sn3Te2Se", "space_group": "P-3m1", "property": "band gap", "method": {"name": "HSE06, without phonons or spin–orbit coupling, but for the values that name the coupling", "program": "dft", "known_error": "In our tests HSE06 closed several narrow gaps, of up to 0.3 eV, and an optical one of 0.75 eV. A zero can also be false where the real crystal has a lower symmetry."}, "notes": ["The calculation keeps the crystal's symmetry, so it could miss a gap that needs orbitals or charges to order, or atoms to pair.", "The change that spin–orbit coupling makes to the gap is from HSE06 made self-consistent with it.", "A gap that the coupling opens usually lies between inverted bands.", "The remaining notes are on the crystal's structure and ground state.", "The ground state's two gaps alone don't show whether spin–orbit coupling has inverted the bands."], "caution": "The crystal's structure or ground state is in some doubt; see the notes after the results.", "structure": {"cell": {"a": 4.398, "c": 10.709}, "sites": [["Sn", "1a", 0, 0, 0], ["Sn", "2d", "1/3", "2/3", 0.3481], ["Te", "2d", "1/3", "2/3", 0.826], ["Se", "1b", 0, 0, 0.5]], "relaxed_in": "r²SCAN+rVV10", "starting_structure": "a calculated one from the Materials Project"}, "values": {"band_gap_eV": 0.0, "band_gap_with_spin_orbit_eV": 0.12}, "ground_state": {"method": "r²SCAN+rVV10", "program": "dft", "energy_above_hull_meV_per_atom": 19, "band_gap_eV": 0.0, "band_gap_with_spin_orbit_eV": 0.13, "magnetic_order": "none"}, "notes_on_the_results": {"notes": ["The bands touch, cross or nearly do, so any gap is under 0.05 eV.", "The band edges aren't followed once the gap has closed, so how far the bands overlap or have crossed is unknown.", "The remaining notes are on the crystal's structure and ground state.", "The ground state's bands, in r²SCAN+rVV10, touch or overlap only slightly, and that functional can close a real gap."]}, "run_times": {"this_property": ["HSE06 single point with band energies (6 atoms, 72 k-points, bands at 4 k-points): 37 s on 16 vCPUs (AMD EPYC).", "HSE06+SOC single point with band energies, 4 runs (6 atoms, 72 k-points): from 2.2 min to 3.6 min (both of those: bands at 3 k-points) on 16 vCPUs (AMD EPYC), summing to 11 min.", "Together these used 3.0 vCPU-hours."]}}